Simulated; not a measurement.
{"formula": "Mg6GaBi", "space_group": "Amm2", "property": "Bader charges", "method": {"name": "r²SCAN, with Bader's analysis of the density", "program": "our DFT code", "known_error": "In our tests on over 100 crystals, our DFT code's and VASP's mean charges of an element differed by 0.01 e in the median, and by about 0.3 e at most, in perchlorates, where our DFT code's match a calculation with all the electrons."}, "notes": ["A Bader charge is not an oxidation state: in a salt it's usually smaller, and in an alloy it also counts how the atoms share the space.", "Our own script averages the atoms' charges, and gives any maximum of the density on a bond between two like atoms of a non-metal or metalloid to those atoms.", "Electrons between the atoms, as in an electride, count as an atom's unless the density has a maximum there.", "The values leave out spin–orbit coupling."], "caution": "Some of these results are doubtful; see the notes after them.", "values": {"mean_charges_e": {"Mg": null, "Ga": -1.89, "Bi": -2.27}, "mean_basin_volumes_Å3": {"Mg": 12.0, "Ga": 38.6, "Bi": 48.8}, "electrons_outside_the_atoms_per_formula_unit": null}, "structure": {"cell": {"a": 5.134, "b": 6.507, "c": 10.833}, "sites": [["Mg", "2a", 0, 0, 0], ["Mg", "2a", 0, 0, 0.4962], ["Mg", "4d", 0, 0.2354, 0.2478], ["Mg", "4e", 0.5, 0.2499, 0.5782], ["Ga", "2b", 0.5, 0, 0.332], ["Bi", "2b", 0.5, 0, 0.8279]], "relaxed_in": "r²SCAN", "starting_structure": "a calculated one from the Alexandria database"}, "ground_state": {"method": "r²SCAN", "program": "our DFT code", "energy_above_hull_meV_per_atom": 130, "magnetic_order": "none"}, "notes_on_the_results": {"notes": ["The density has maxima away from the nuclei, whose 2.15 electrons per formula unit belong to no atom.", "Some are so faint that a small change of the density could remove them. Mg has +1.05 e with them and about +0.69 without, so its charge is not settled.", "The basins leave out 12% of the cell, where the density is under 0.001 electrons per bohr³ or belongs to no atom."]}, "run_times": {"this_property": ["Our DFT code, r²SCAN single point with Bader charges (8 atoms, 504 k-points): 40 s on 4 vCPUs (AMD EPYC)."]}}